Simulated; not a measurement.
{"formula": "MgZn", "space_group": "Cmcm", "property": "optical response and colour of a metal", "method": {"name": "r²SCAN", "program": "dft", "known_error": "In our tests on 21 metals, its reflectance near 633 nm missed the measured one by 4 percentage points in the median, but by 19 to 28 in copper, TiN and AuAl₂, and in an earlier test by 38 in VN."}, "notes": ["The spectrum is that of independent particles, without local fields or spin–orbit coupling. The free electrons' damping isn't calculated, but taken as 0.1 eV. The transitions between bands are smeared by 0.1 eV, and their lifetimes, which would smooth peaks and dips, are left out.", "A reflectance is a flat surface's at normal incidence, and the colour is that of its mirror reflection in daylight. They and ε are means over polarisations. The film is free-standing and has that mean ε, and the sunlight is AM1.5G. The sphere is far smaller than the wavelength, and a value for a range is a mean over photon energy.", "The lowest plasmon is taken as the first energy at which ε₁ rises through zero with an ε₂ under 2, or under 5 if that zero is sharp. The strongest peak of energy loss can lie far higher. Over 8 eV ε₁ often grazes zero, so the plasmon can be many eV wide, and another zero could have counted. Its energy hasn't been tested against measurement."], "structure": {"cell": {"a": 3.152, "b": 10.401, "c": 4.328}, "sites": [["Mg", "4c", 0, 0.1628, 0.25], ["Zn", "4c", 0, 0.4337, 0.25]], "relaxed_in": "r²SCAN", "starting_structure": "a guess, made by putting other elements into another crystal's structure, and relaxing or resizing it with learned potentials"}, "values": {"unscreened_plasma_energy_of_free_electrons_eV": 7.61, "least_unscreened_plasma_energy_over_polarisations_eV": 6.28, "polarisation_of_plasmon_and_onset": "along a", "lowest_plasmon_eV": 11.66, "interband_onset_eV": null, "reflectance_percent": {"450 nm": 83, "550 nm": 79, "633 nm": 78, "650 nm": 78}, "permittivity_at_633_nm": {"ε1": -26, "ε2": 32}, "interband_ε2": {"0.5 eV": 85, "0.75 eV": 37, "1 eV": 24, "1.25 eV": 18, "1.5 eV": 37, "2 eV": 30, "3 eV": 7.4, "5 eV": 1.5}, "plasmonic_quality_−ε1/ε2_at_633_nm": 0.84, "colour_CIELAB": {"L*": 91, "a*": -1, "b*": -3, "C*": 3}, "sunlight_absorbed_by_an_opaque_piece_percent": 21, "daylight_through_a_10_nm_film_percent": 11, "width_of_hyperbolic_range_eV": 0.13, "absorption_of_a_small_sphere_in_water_um2_per_um3": {"400 to 700 nm": 6.4, "700 to 1350 nm": 2.7}, "mean_interband_ε2_from_800_to_2500_nm": 35}, "ground_state": {"method": "r²SCAN", "program": "dft", "energy_above_hull_meV_per_atom": 26, "magnetic_order": "none"}, "notes_on_the_results": {"notes": ["The free electrons' plasma energy is 7.61 eV (8.3 along a, 6.3 along b and 8.0 along c). The plasmon is given for light polarised along a, where the crystal conducts best. With the transitions between bands, the lowest plasmon lies at 11.66 eV, where that polarisation's ε₁ rises through zero and ε₂, with the free electrons' part, is 0.35.", "Up to 8 eV, the mean ε₂ of the transitions between bands has a local peak of 50 at 1.7 eV. For light polarised along a, the ε₂ of the transitions between bands is already over 1 at 0.3 eV, the lowest energy that is looked at, so no onset is given. A clear window, in which it stays under 1 just above the plasmon, is looked for only where the plasmon lies under 5 eV.", "At 633 nm, by axis, ε is −26 + 17i along a, −37 + 48i along b and −16 + 30i along c. Depending on the polarisation, it reflects 82% along a, 80% along b and 71% along c, a contrast of 11 points.", "The absorption of a small sphere of it in water has no strong, clear peak between 0.5 and 5 eV, but rises to 129 μm² per μm³ by 5 eV. The sphere's plasmon needs ε₁ near −3.5 and a small ε₂.", "From 1.26 eV to 1.39 eV the crystal is hyperbolic: ε₁ is negative for one polarisation and positive for another, and in both larger in size than ε₂. The loss matters least at 1.32 eV, where ε is −48 + 24i along a, 30 + 25i along b and −17 + 18i along c. Its lower end is set by the positive ε₁, and just beyond it ε is 18 + 20i along b. Its upper end is set by the positive ε₁, and just beyond it ε is 40 + 40i along b.", "The remaining notes are on the crystal's structure and ground state.", "Another structure of this formula, one built by analogy with a form of MgCo, in space group Fd-3m, lies 23 meV per atom below the crystal."]}, "run_times": {"this_property": ["r²SCAN single point with independent-particle optics (4 atoms, 864 k-points, 432-point k-mesh for the optics, 46 bands, k·p interpolation between the k-points): 34 s on 4 vCPUs (AMD EPYC)."]}}